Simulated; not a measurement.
{"formula": "Mn2FeSn3", "space_group": "Cmmm", "property": "magnetic moments under pressure", "method": {"name": "r²SCAN, from cells of slightly less and more volume with the shape and atoms relaxed, at 0 K", "program": "dft", "known_error": "In our tests of r²SCAN on three strongly magnetic metals, the net moment's fall with pressure was within 12% of the measured one in two of them, but three times too small in YFe₂, and in 29 crystals whose d ln m/d ln V was 1 or more, another meta-GGA found no magnetic order in half, and typically differed by a factor of two in the rest."}, "notes": ["r²SCAN can give V, Cr or Mn moments that are too large, or that the real metal lacks, and may then make it far too soft. In one test, on ten metals in which a third or more of the atoms were of those elements and had at least 1 μB, three bulk moduli were 24 to 43% below the measured ones, and the rest within 18%.", "The values leave out spin–orbit coupling.", "The remaining notes are on the crystal's structure and ground state.", "r²SCAN puts the magnetic metals Cr, Fe and Co too low in energy beside many of their compounds, so one that has been made can seem unstable, most of all where that element is among its competing phases. r²SCAN puts grey tin, the reference for Sn, about 0.1 eV per atom too far below white tin, the metal (against the real difference in Mehl et al., arXiv:2010.07168). So a metal's formation energy can be about 0.1 eV too high for each Sn atom, as our fit to measured intermetallics also finds, with a wide scatter. That changes its energy above the hull only where elemental Sn is a competing phase.", "r²SCAN can give a metal moments that are too large, or that the real one lacks, and can choose the wrong order.", "r²SCAN's large moments on Mn made several metals' volumes over 5% too large in our tests."], "structure": {"cell": {"a": 5.499, "b": 9.3, "c": 4.556}, "sites": [["Mn", "4e", 0.25, 0.25, 0], ["Fe", "2a", 0, 0, 0], ["Sn", "2b", 0.5, 0, 0], ["Sn", "4j", 0, 0.165, 0.5]], "relaxed_in": "r²SCAN", "starting_structure": "a calculated one from the Open Quantum Materials Database"}, "values": {"log_moment_slope_with_log_volume": 1.22, "hydrostatic_bulk_modulus_GPa": 49.2}, "ground_state": {"method": "r²SCAN", "program": "dft", "energy_above_hull_meV_per_atom": 22, "magnetic_order": "ferromagnetic"}, "notes_on_the_results": {"notes": ["With 2% less and more volume (steps of 0.02 in ln V), and the shape and atoms relaxed, in the same magnetic order, the pressure changes by +1.04 and −0.93 GPa, which is a bulk modulus of 49.2 GPa. Each 1% of volume changes a by 0.46%, b by 0.19% and c by 0.34%.", "The integral of the spin density's size, which is 1.74 μB per atom, changes by −2.52% when squeezed and by +2.37% when stretched, so d ln m/d ln V is 1.22. The net moment changes by −0.304 and +0.297 μB per formula unit."]}, "run_times": {"this_property": ["r²SCAN relaxation in a fixed cell, 8 runs (6 atoms, 768 k-points, spin-polarised): from 12 s (1 step) to 23 s (3 steps) on 16 vCPUs (AMD EPYC), summing to 2.2 min."]}}